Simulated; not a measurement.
{"formula": "BaMn2FeH8", "space_group": "P-3", "property": "band gap", "method": {"name": "HSE06, without phonons or spin–orbit coupling", "program": "dft", "known_error": "In our tests on 44 magnetic insulators of 3d metals, HSE06 missed the measured gap, mostly an edge of absorption, by 0.7 eV on average, and was usually too wide."}, "notes": ["If this gap lies between the filled and the empty d levels of Fe, HSE06 may overstate it, since in pyrite it sets such levels over 1 eV farther apart than GW does (Zhang and Jiang, 2021, Front. Chem. 9, 747972).", "Excitations within a partly filled d shell can absorb light far below this gap.", "The remaining notes are on the crystal's structure and ground state.", "r²SCAN can choose the wrong magnetic order, or give one to a crystal that really has none."], "values": {"band_gap_eV": 2.94, "gap_type": "indirect", "valence_top_at": "Γ", "conduction_bottom_at": "M", "least_direct_gap_eV": 3.19, "least_direct_gap_at": "M"}, "structure": {"cell": {"a": 4.529, "c": 6.798}, "sites": [["Ba", "1a", 0, 0, 0], ["Mn", "2d", "1/3", "2/3", 0.4019], ["Fe", "1b", 0, 0, 0.5], ["H", "2d", "1/3", "2/3", 0.1267], ["H", "6g", 0.0936, 0.3169, 0.6356]], "relaxed_in": "r²SCAN", "starting_structure": "a calculated one from the Alexandria database"}, "ground_state": {"method": "r²SCAN", "program": "dft", "energy_above_hull_meV_per_atom": 0, "band_gap_eV": 1.72, "magnetic_order": "antiferromagnetic"}, "run_times": {"this_property": ["HSE06 single point with band energies (12 atoms, 75 k-points, bands at 4 k-points, spin-polarised): 35 s on 16 vCPUs (Intel Xeon)."]}}